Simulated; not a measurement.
{"formula": "Sr2CaWO6", "space_group": "P2_1/c", "property": "point defect", "of": {"defect": "Sr vacancy"}, "method": {"name": "HSE06 supercell at one k-point, with the atoms held where r²SCAN left them after a search in PBEsol, and corrected for its size", "program": "VASP 6.6.1, with our DFT code for the band gap and the permittivities, and pydefect 0.10.1 for the correction", "known_error": "This sort of defect wasn't checked systematically, but donors' levels deeper than 0.1 eV were 0.3 eV from measured ones on average, and anion vacancies' 0.5 eV; it binds localised holes less deeply than our study in r²SCAN, by up to 2 eV in the widest gaps."}, "notes": ["Charges from +2 to −2 were calculated, in a supercell of 80 atoms whose images lie 11.5 Å apart. There, at one mean-value k-point, away from Γ, VASP relaxed 51 defect structures with PBEsol, and then, with r²SCAN, the best at each charge that the defect held. A relaxation stops, often at its first step in the second functional, once it is predicted to gain under 4 meV more in the first or 8 meV in the second, and that gain is counted. One that runs out of steps may have up to 50 meV left. The size correction (after Kumagai and Oba) uses a static permittivity of 19 to 21 by axis.", "Each charge's spin was chosen at a k-point that splits degenerate levels, and in PBEsol unless another came close there, so a higher one may be the true one. Only the nearest neighbours are listed, so longer bonds may be left out.", "The remaining notes are on the crystal's structure and ground state.", "In a wide-gap oxide of Ti, V, Nb, Ta, Mo or W, the gap in r²SCAN is typically 0 to 15% below the measured edge of absorption, by our tests."], "caution": "Some of these results are doubtful; see the notes after them.", "structure": {"cell": {"a": 5.759, "b": 5.876, "c": 10.026, "beta": 125.22}, "sites": [["Sr", "4e", 0.2391, 0.0426, 0.7485], ["Ca", "2a", 0, 0, 0], ["W", "2d", 0.5, 0, 0.5], ["O", "4e", 0.1918, 0.1874, 0.4602], ["O", "4e", 0.2691, 0.7325, 0.4524], ["O", "4e", 0.3557, 0.0271, 0.2733]], "relaxed_in": "r²SCAN", "starting_structure": "a measured one from the Crystallography Open Database"}, "values": {"host_band_gap_eV": 4.63, "stable_charges": null, "transition_levels": [{"charges": "+2/+1", "above_valence_band_eV": 0.88, "below_conduction_band_eV": 3.75}, {"charges": "+1/-2", "above_valence_band_eV": null, "below_conduction_band_eV": null}]}, "ground_state": {"method": "r²SCAN", "program": "our DFT code", "energy_above_hull_meV_per_atom": 0, "magnetic_order": "none"}, "notes_on_the_results": {"notes": ["VASP then ran HSE06 on five of the defect's structures and on the perfect cell, with the atoms held. Those are the states that were stable in r²SCAN or might become so, and the hybrid hasn't tested any other charge. The valence-band top is the perfect cell's highest level, moved by r²SCAN's step from its k-point to the true top, and the gap of 4.6 eV is HSE06's by our DFT code. These values leave out spin–orbit coupling, which narrows the ground state's gap by 0.04 eV.", "The study in r²SCAN has these doubts. The closed shell at a charge of 0 came out unstable beside a stable open one, from whose structure it wasn't started. So a lower form or spin of it may have been missed, and its energy and levels aren't settled. With the Fermi level at the valence-band top, Ca on Sr's site and a distant vacancy of Ca together cost 4.1 eV less, so there this vacancy may turn into such a pair. By this method a hole also traps itself in the perfect crystal, by 0.88 eV, so no more than the rest of its depth binds it to the defect. The hybrid ran only on its structures, so a level beside a charge of 0 isn't settled here either.", "As the Fermi level rises through the gap, the defect's charge seems to go from +2 to +1, then −2. (+2/+1) lies 0.88 eV above the valence-band top and 3.75 eV below the conduction-band bottom. (+1/−2) isn't settled, and came out 1.54 eV above the valence-band top and 3.09 eV below the conduction-band bottom. It takes more than one electron at once (negative U), and there the charge 0 lies 0.50 eV higher and −1 lies 0.24 eV higher.", "Counting from the valence-band top, the study from r²SCAN's energies, in the same gap, has (+2/+1) at 0.85 eV; (+1/−1) at 1.34 eV; (−1/−2) at 1.59 eV. That study's energy at a charge of −1 isn't plain r²SCAN's, whose self-interaction tends to spread a carrier. The trapped hole's energy is taken from its orbital, as calculated in the same structure without that carrier. Not all of that study's levels are settled.", "At a charge of −2, its 8 nearest O (at first 2.50 to 2.91 Å away) move about 0.15 Å outwards. At a charge of +1, with one unpaired electron and 95% of the atoms' spin on two O, one O atom nearby moves 1.4 Å, and then has 1 O at 1.34 Å. At a charge of +2, with two unpaired electrons and 95% of the atoms' spin on two O, one O atom nearby moves 1.9 Å towards the site, and then has 1 O at 1.23 Å, while one other O atom moves 1.4 Å towards the site.", "At a charge of +2, HSE06 leaves a force of 1.6 eV/Å, net of any in the perfect cell, on an atom, so that state might gain up to some tenths of an eV by relaxing. With self-interaction taken out, the study in r²SCAN traps a hole 1.59 eV from the valence-band top, at a charge of −1. Methods can differ by half an eV or more on such a carrier, even on one structure.", "At a charge of +2 at least one starting structure didn't settle, or rearranged the whole cell, and is left out. At a charge of 0 or above, the vacancy's holes can bond the anions around it in many ways. So further starting structures brought those anions together, or moved one towards the empty site. The most promising new structures, if any, were also relaxed in r²SCAN, and count where it finds them clearly lower. A still lower one isn't ruled out.", "In the study in r²SCAN, the last hole at a charge of +2 is bound hardly more deeply, if at all, than one that traps itself in the perfect crystal, which gains 0.88 eV with its self-interaction avoided. So it may belong or pass to the host, and that charge may not be stable. In such a compound of W, HSE06's gap may be too wide as well as too narrow, and the levels' depths err with it."]}, "run_times": {"this_property": ["Our DFT code, r²SCAN single point (20 atoms, 36 k-points): 10 s on 4 vCPUs (Intel Xeon).", "Our DFT code, HSE06 single point with band energies (20 atoms, 24 k-points, bands at 5 k-points): 2.0 min on 16 vCPUs (AMD EPYC).", "Our DFT code, r²SCAN single point with band energies (20 atoms, 64 k-points, bands at 4 k-points): 17 s on 4 vCPUs (AMD EPYC).", "Our DFT code, r²SCAN DFPT Γ-point phonons, permittivity and Born charges with their ground state (20 atoms, 36 k-points, further k-points of its own for the field's response): 57 s on 16 vCPUs (AMD EPYC).", "pydefect, finite-size charge corrections, 44 runs: 2 to 4 s each on 4 vCPUs, summing to 1.9 min.", "Its runs, timed or not, include those on the perfect crystal, and the semilocal search for the defect's structures."]}}